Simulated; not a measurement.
{"formula": "La4N2S3", "space_group": "Pnnm", "property": "lattice thermal conductivity", "of": {"temperature_K": 600}, "method": {"name": "the phonons' Boltzmann equation with three-phonon, four-phonon and isotope scattering, and wave-like tunnelling between branches, on forces from r²SCAN", "program": "The DFT code, phono3py 4.13 and FourPhonon 1.3, with our own scripts for the force constants", "known_error": "In our test of r²SCAN near 300 K on 7 crystals with such strongly damped phonons, it was typically a factor of 1.4 from the measured value, and mostly too low."}, "notes": ["The crystal is taken as perfectly ordered, and any mixing of its elements on one kind of site, as in a solid solution, would usually lower the conductivity, and greatly if their masses differ widely.", "The conductivity is a mean over directions, for the perfect lattice as it is at 0 K, whether or not that survives to this temperature.", "The force constants were fitted to the forces in 78 randomly displaced supercells, with Born charges found by perturbation theory with r²SCAN.", "The strongest bonds set the cubic forces' share, which says little of a loosely held atom.", "The carriers' medians are weighted by the heat that each mode carries, and that of the free path needn't be the product of the other two. These medians follow whichever modes still carry the heat, so more scattering can raise them.", "The carriers' speed along a direction is only its part that way, and the figures that name no direction are of the mean.", "Branches are counted from the lowest at each wavevector.", "The phonons' mesh has 405 wavevectors, and a listed mode's share of the heat is that of all its equivalent wavevectors together. The modes nearest Γ also stand for the longer waves that the mesh misses, so their shares, and those of the lowest frequencies, depend on the mesh.", "Tunnelling between branches is in the conductivity, and is left out of the shares of the heat and of the medians.", "The grains' walls are taken to scatter every phonon. The values by axis within one grain have the bulk crystal's tunnelling.", "An element's sites are numbered in the order in which the structure lists them.", "Wavevectors q are in the reciprocal axes of the conventional cell.", "The remaining notes are on the crystal's structure and ground state.", "The gap in r²SCAN is typically 20 to 30% too narrow, by our tests."], "caution": "Some of these results are doubtful; see the notes after them.", "values": {"conductivity_W_per_m_K": 1.8, "conductivity_by_axis_W_per_m_K": {"a": 1.1, "b": 1.2, "c": 3.0}, "isotopically_pure_conductivity_W_per_m_K": 1.8, "conductivity_in_100_nm_grains_W_per_m_K": 1.5, "conductivity_by_axis_within_one_100_nm_grain_W_per_m_K": {"a": 0.94, "b": 1.0, "c": 2.6}, "frequency_below_which_heat_is_carried_in_100_nm_grains_cm-1": {"50%": 58, "90%": 233}, "percent_of_heat_by_the_lowest_three_branches_in_100_nm_grains": 46, "lattice_thermal_diffusivity_mm2_per_s": 1.1, "isochoric_heat_capacity_MJ_per_m3_K": 1.69, "heat_carriers": {"median_free_path_nm": 10, "median_speed_km_per_s": 2.4, "median_lifetime_ps": 4.7, "percent_of_heat_capacity_that_carries_half_the_heat": 1.5}, "heat_carriers_along_the_best_direction": {"median_speed_km_per_s": 2.0, "median_lifetime_ps": 4.0, "percent_of_heat_capacity_that_carries_half_the_heat": 1.8}, "heat_carriers_along_the_worst_direction": {"median_speed_km_per_s": 1.4, "median_lifetime_ps": 5.1, "percent_of_heat_capacity_that_carries_half_the_heat": 0.61}, "frequency_below_which_heat_is_carried_cm-1": {"50%": 51, "90%": 171}, "percent_of_heat_by_frequency_cm-1": {"0 to 50": 48, "50 to 100": 33, "100 to 150": 8, "150 to 200": 2, "200 to 250": 2, "250 to 300": 1, "300 to 350": 2, "350 to 400": 2, "over 400": 4}, "percent_of_heat_by_branch": {"1": 19, "2": 17, "3": 16, "4": 10, "5": 9, "6": 3, "7 to 54": 27}, "modes_that_carry_the_most_heat": [{"branch": 3, "at": "q = (0, 0, 1/15)", "equivalent_wavevectors": 2, "frequency_cm-1": 29, "speed_km_per_s": 5.2, "lifetime_ps": 20, "percent_of_heat": 2.7}, {"branch": 3, "at": "q = (1/9, 0, 1/15)", "equivalent_wavevectors": 4, "frequency_cm-1": 37, "speed_km_per_s": 4.8, "lifetime_ps": 11, "percent_of_heat": 2.5}, {"branch": 3, "at": "q = (1/9, 0, 0)", "equivalent_wavevectors": 2, "frequency_cm-1": 16, "speed_km_per_s": 2.9, "lifetime_ps": 54, "percent_of_heat": 2.4}, {"branch": 1, "at": "q = (0, 0, 1/15)", "equivalent_wavevectors": 2, "frequency_cm-1": 16, "speed_km_per_s": 2.9, "lifetime_ps": 54, "percent_of_heat": 2.3}, {"branch": 4, "at": "q = (0, 1/3, 0)", "equivalent_wavevectors": 2, "frequency_cm-1": 37, "speed_km_per_s": 4.9, "lifetime_ps": 12, "percent_of_heat": 2.2}, {"branch": 2, "at": "q = (0, 1/3, 1/15)", "equivalent_wavevectors": 4, "frequency_cm-1": 25, "speed_km_per_s": 2.7, "lifetime_ps": 24, "percent_of_heat": 2.0}, {"branch": 5, "at": "q = (1/9, 1/3, 1/15)", "equivalent_wavevectors": 8, "frequency_cm-1": 51, "speed_km_per_s": 4.2, "lifetime_ps": 5.7, "percent_of_heat": 1.9}, {"branch": 5, "at": "q = (0, 1/3, 1/15)", "equivalent_wavevectors": 4, "frequency_cm-1": 47, "speed_km_per_s": 4.8, "lifetime_ps": 7.0, "percent_of_heat": 1.8}], "heat_capacity_weighted_anharmonic_linewidth_percent_of_frequency": 4.9, "cubic_forces_at_classical_thermal_displacements_percent_of_harmonic": 20, "four_phonon_percent_of_heat_carrying_phonons_scattering": 12, "tunnelling_percent_of_conductivity": 16}, "structure": {"cell": {"a": 6.719, "b": 15.664, "c": 4.087}, "sites": [["La", "4g", 0.2197, 0.4349, 0], ["La", "4g", 0.2713, 0.1555, 0], ["N", "4g", 0.1271, 0.5831, 0], ["S", "2a", 0, 0, 0], ["S", "4g", 0.2892, 0.7985, 0]], "relaxed_in": "r²SCAN", "starting_structure": "a calculated one from the Materials Project"}, "ground_state": {"method": "r²SCAN", "program": "dft", "energy_above_hull_meV_per_atom": 0, "magnetic_order": "none"}, "notes_on_the_results": {"notes": ["The conductivity would be 14% higher without four-phonon scattering, and 1% lower in the relaxation-time approximation.", "Our own correction for the longest sound waves, which phono3py's mesh samples poorly, gives 9% of the conductivity.", "Tunnelling isn't calculated again for the mean values without four-phonon scattering, with one isotope of each element and in grains, but is held at 0.29 W/(m K).", "By the fitted force constants, the lowest optical mode at Γ is 37 cm⁻¹, moving the atoms mostly along a, with 89% of its kinetic energy on La (47% on La1 and 42% on La2); and the lowest mode of the waves that double the cell, at q = (1/2, 0, 0), is 23 cm⁻¹, with 70% of its kinetic energy on La (44% on La2 and 26% on La1) and 27% on S (19% on S2). Under 40 cm⁻¹ the fit can be off by tens of cm⁻¹, and can hide a weak instability.", "At 600 K its phonons are strongly damped. Heat then also shifts their frequencies, which is left out, and can change the value by a third or more.", "A separate calculation of its harmonic spectrum, by frozen waves, found no imaginary mode at its own wavevectors."]}, "run_times": {"this_property": ["Drawing of randomly displaced supercells: 2 s on 4 vCPUs (AMD EPYC).", "r²SCAN single point, 82 runs: from 9 s (54 atoms, 4 k-points) to 70 s (90 atoms, 12 k-points) on 16 vCPUs, summing to 31 min.", "r²SCAN DFPT permittivity and Born charges with their ground state (18 atoms, 32 k-points, further k-points of its own for the field's response): 51 s on 16 vCPUs (AMD EPYC).", "phono3py and FourPhonon, phonon Boltzmann transport with three-phonon scattering and randomly sampled four-phonon processes, after a fit of force constants to given forces (18 atoms, 405 three-phonon q-points): 5.1 min on 16 vCPUs (AMD EPYC).", "Together these used 10 vCPU-hours."]}}